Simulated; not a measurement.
{"formula": "Se", "space_group": "C222_1", "property": "spontaneous polarisation and its reversal", "method": {"name": "the symmetry of the structure as r²SCAN+rVV10 relaxed it, within 0.03 Å", "program": "dft", "known_error": "A shallow polar well can be lost in this method, as that of SbSI, a real ferroelectric, was in our tests."}, "notes": ["The remaining notes are on the crystal's structure and ground state.", "The crystal's relaxation began in space group C2 with 4 atoms in the primitive cell, and ended within 0.03 Å of the higher symmetry of space group C222_1.", "The gap in r²SCAN+rVV10 is typically 20 to 30% too narrow, by our tests."], "caution": "The crystal's structure or ground state is in some doubt; see the notes after the results.", "values": {"spontaneous_polarisation_μC_per_cm2": 0}, "structure": {"cell": {"a": 5.477, "b": 8.5, "c": 5.02}, "sites": [["Se", "8c", 0.1932, 0.1049, 0.1689]], "relaxed_in": "r²SCAN+rVV10", "starting_structure": "a calculated one from the Alexandria database"}, "ground_state": {"method": "r²SCAN+rVV10", "program": "dft", "energy_above_hull_meV_per_atom": 39, "magnetic_order": "none"}, "notes_on_the_results": {"notes": ["The polar starting structure relaxes into one that isn't polar, and so has nothing to reverse.", "The remaining notes are on the crystal's structure and ground state.", "Another structure of this formula, a measured one (COD 9008579) in space group P3_221, lies 39 meV per atom below the crystal."]}}